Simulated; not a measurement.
{"formula": "BaIn2(P2O7)2", "space_group": "C2/c", "property": "effective masses", "method": {"name": "r²SCAN without spin–orbit coupling or phonons, as the bare bands' conductivity masses, averaged over each edge's carriers at 300 K", "program": "The DFT code and BoltzTraP2 26.3.1", "known_error": "We have no test on bands as narrow as its holes', whose masses depend strongly on the functional, and whose real carriers often hop as small polarons, while in our tests the electrons' masses of 12 semiconductors were 8% off HSE06's."}, "notes": ["A carrier's mass is the harmonic mean over directions.", "The distance to the next band is the least at one k-point, among the states within 0.1 eV of the edge.", "Coordinates of k are in the reciprocal axes of the conventional cell.", "The remaining notes are on the crystal's structure and ground state.", "The gap in r²SCAN is typically 20 to 30% too narrow, by our tests."], "structure": {"cell": {"a": 10.946, "b": 10.685, "c": 9.914, "beta": 103.54}, "sites": [["Ba", "4c", 0.25, 0.25, 0], ["In", "4a", 0, 0, 0], ["In", "4e", 0, 0.4462, 0.25], ["P", "8f", 0.0559, 0.309, 0.5605], ["P", "8f", 0.2245, 0.0449, 0.3002], ["O", "8f", 0.0158, 0.1785, 0.5941], ["O", "8f", 0.0373, 0.402, 0.9017], ["O", "8f", 0.0683, 0.3198, 0.4129], ["O", "8f", 0.1347, 0.0863, 0.1666], ["O", "8f", 0.1637, 0.0143, 0.418], ["O", "8f", 0.187, 0.4386, 0.2143], ["O", "8f", 0.1905, 0.3301, 0.6639]], "relaxed_in": "r²SCAN", "starting_structure": "a calculated one from the Materials Project"}, "values": {"electron_mass_mₑ": 0.52, "electron_masses_by_direction_mₑ": {"at 15° from a": 0.48, "across that direction": 0.54}, "electron_density_of_states_mass_mₑ": 0.51, "effective_density_of_conduction_states_at_300_K_per_cm3": 9.1e+18, "conduction_bottom_at": "Γ", "distance_to_the_next_conduction_band_eV": 1.15, "hole_mass_mₑ": 6.3, "hole_masses_by_direction_mₑ": {"at 15° from a": 4.3, "along b": 5.4, "at 15° from the normal to the ab plane": 17}, "hole_density_of_states_mass_mₑ": 7.1, "effective_density_of_valence_states_at_300_K_per_cm3": 4.7e+20, "valence_top_at": "zone-boundary point k = (0, 1, 0)", "distance_to_the_next_valence_band_eV": 0.0}, "ground_state": {"method": "r²SCAN", "program": "dft", "energy_above_hull_meV_per_atom": 0, "magnetic_order": "none"}, "run_times": {"this_property": ["r²SCAN single point with band energies, 5 runs (42 atoms, 18 k-points): from 17 s (bands at 33 k-points) to 58 s (bands at 320 k-points) on 16 vCPUs (AMD EPYC), summing to 3.6 min.", "BoltzTraP2, band interpolation and Boltzmann transport (42 atoms, 10 bands, 398 irreducible k-points): 5 s on 4 vCPUs (AMD EPYC).", "Together these used 58 vCPU-minutes."]}}